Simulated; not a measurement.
{"formula": "Ba2B6O9(OH)4", "space_group": "P2_1", "property": "the band gap in the modified Becke–Johnson potential, a semilocal stand-in for a hybrid", "method": {"name": "the mBJ potential, starting from the crystal as relaxed in r²SCAN", "program": "VASP 6.6.1", "run_in": "mBJ", "in_general": "Tran and Blaha's potential (2009) is made for gaps. It is self-consistent on the ground state's structure and magnetic order, without spin–orbit coupling. In our tests against measured gaps, it erred by 0.2 eV without bias for 29 common s–p semiconductors, where r²SCAN was 0.55 too low. mBJ averaged 0.7 too low for wide-gap insulators, 0.4 for empty d shells and 1.3 for copper(I). Open d shells can be far off. VASP gives the potential and its levels, and our own scripts find the band edges.", "caveats": ["The authors of mBJ fitted its two parameters to the measured band gaps of 23 solids, and this crystal may have been among them."]}, "values": {"band_gap_in_mBJ_in_eV": 7.78, "excess_of_the_least_direct_gap_over_the_band_gap_in_mBJ_in_eV": 0}, "structure": {"cell": {"a": 6.837, "b": 8.721, "c": 8.474, "beta": 100.68}, "sites": [["Ba", "2a", 0.1952, 0, 0.2822], ["Ba", "2a", 0.2458, 0.1397, 0.7638], ["H", "2a", 0.184, 0.8017, 0.6051], ["H", "2a", 0.3228, 0.5477, 0.7381], ["H", "2a", 0.3789, 0.8387, 0.0062], ["H", "2a", 0.4416, 0.2692, 0.2095], ["B", "2a", 0.0721, 0.3544, 0.0574], ["B", "2a", 0.0955, 0.3638, 0.3667], ["B", "2a", 0.1403, 0.6344, 0.0527], ["B", "2a", 0.355, 0.5699, 0.4089], ["B", "2a", 0.367, 0.463, 0.9636], ["B", "2a", 0.4577, 0.2935, 0.4526], ["O", "2a", 0.0083, 0.5158, 0.0344], ["O", "2a", 0.0375, 0.2944, 0.2075], ["O", "2a", 0.063, 0.7747, 0.0794], ["O", "2a", 0.0823, 0.8736, 0.5573], ["O", "2a", 0.162, 0.5273, 0.3614], ["O", "2a", 0.2507, 0.2705, 0.4657], ["O", "2a", 0.2669, 0.465, 0.7924], ["O", "2a", 0.2802, 0.337, 0.039], ["O", "2a", 0.3351, 0.6137, 0.0411], ["O", "2a", 0.4087, 0.7232, 0.4078], ["O", "2a", 0.4171, 0.9459, 0.0173], ["O", "2a", 0.4879, 0.721, 0.6908], ["O", "2a", 0.4973, 0.962, 0.5481]], "relaxed_in": "r²SCAN", "starting_structure": "a measured one from the Crystallography Open Database"}, "notes_on_the_results": {"notes": ["Band gap in mBJ, by VASP, on the structure that r²SCAN gave: 7.78 eV, direct, at a point near k = (0.02, 0, −0.11). Here k is in the reciprocal axes of the conventional cell.", "The potential's strength c, which follows from the cell's mean of |∇ρ|/ρ, is 1.43. Becke and Johnson's own potential has c = 1.", "Band gap in r²SCAN itself, by our DFT code in the ground state: 6.06 eV, direct, at Γ."]}, "run_times": {"this_calculation": ["VASP, mBJ ground state and band-edge search (50 atoms, 24 k-points): 30 min on 16 vCPUs (AMD EPYC)."]}}